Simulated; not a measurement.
{"fragment": "CH3C(CH2)NC(CH3)NC(CH2)CH3", "formula": "C8H13N2", "face": "δ-Ni₂Si(100)", "about": "Part of a network of reactions for the thermal atomic layer deposition of Ni2Si on itself. The slab was cut from the crystal at rev-vdW-DF2's lattice (a = 5.016, b = 3.715, c = 7.040 Å), and is 6.9 Å thick, with its lowest 44% of atoms held and Ni outermost. In rev-vdW-DF2 it had the lowest surface energy, by only 1 to 3%, of 57 endings of 9 low-index faces that aren't polar, each in its smallest cell, at chemical potentials midway between those of the film's equilibria with its two neighbouring solids. In rev-vdW-DF2's tests of this slab with Cl, CO and an adatom, a finer k-mesh than the energies' moved an energy of adsorption by up to 0.007 eV (0.5%), a wider cell (where the site was the same) by 0.009 eV (0.7%), and more held layers by 0.07 eV (5.0%), where the percentages are of those energies' mean size. The film is taken to be this form of the crystal, though it may grow in another, or be amorphous.", "method": "Plane-wave PAW DFT. rev-vdW-DF2 made the structures and vibrations, from starts that learned potentials proposed, and r²SCAN+rVV10, optB88-vdW and RPBE are single points on those structures. optB88-vdW is close kin to rev-vdW-DF2, so their agreement shows little, and RPBE has no dispersion, so it binds large fragments too weakly. A star marks what is adsorbed. Each fragment is alone in its cell on a clean face, where a film that grows is crowded and rough. Energies are electronic, with no zero-point energy unless they say so. The slab is Ni72Si36, with its lowest 48 atoms held, in a cell of 1.57 nm² by 25 Å, with a dipole correction. Its k-mesh is 2×2 shifted for structures and 2×2 shifted for energies, which are extrapolated from a Gaussian smearing of 0.2 eV. Each energy had a search for lower electronic states. rev-vdW-DF2's also tested for a magnet, and the other methods have spin only where it found one. Free molecules and solids were relaxed in rev-vdW-DF2 too, in cells and meshes of their own, and each method has one cutoff for them and the slab. Atoms count as bonded within 1.22 times the sum of their covalent radii plus 0.1 Å, and hollows of different stacking aren't told apart. Wavenumbers are with the slab held still, so by the reduced mass the stretch of a bond to one of its atoms is too low, by up to about half where that atom is much the lighter.", "search": "The learned potential PET-MAD relaxed 112 starts, which were made by docking it at random sites. It then tried 96 changes to the lowest. Another learned potential relaxed 144 more starts. DFT relaxed 3 of the proposed structures.", "known_errors": ["Against 9 binding energies of H, O and small molecules on Ru, Rh and Ir, derived from measurements, the mean absolute error was 0.33 eV (29% of the mean size) in rev-vdW-DF2, 0.49 (43%) in r²SCAN+rVV10, 0.33 (29%) in optB88-vdW and 0.29 (25%) in RPBE. In rev-vdW-DF2, all of them were too strong. RPBE's error is mostly that of NH₃ and two alkanes, which it binds too weakly or not at all. In rev-vdW-DF2, 7 differences between them of over 0.2 eV (0.61 on average) were 25% off, and 100% had the right sign. So rev-vdW-DF2 missed our pass mark (0.2 eV and 25%, with differences under 50% off and 85% right in sign). Trends between faces are barely tested. No measured case had a halogen, a precursor or a large ligand, or was on Mo or a compound.", "A random 75 early fragments were searched again, about three times as hard and from another seed. In rev-vdW-DF2 that found a state over 0.1 eV lower (3% of a mean formation energy) in 6 of them, by at most 0.8 eV. The larger ones among them had had about 50 to 65 starts on PET-MAD, where later ones have 112."], "first_starts_that_became_something_else_on_PET-MAD": {"cyclo[C(CH3)CH2N(C(CH2)(CH3))C(CH3)N]*": 2}, "formation_energy_eV": {"reaction": "8 CH4(g) + 2 NH3(g) → CH3C(CH2)NC(CH3)NC(CH2)CH3* + 12.5 H2(g)", "rev-vdW-DF2": 6.26, "r²SCAN+rVV10": 7.04, "optB88-vdW": 6.22, "RPBE": 9.78, "range": "3.56 eV, 49% of their mean size (0.82 eV without RPBE)", "signs": "agree"}, "in_rev-vdW-DF2": {"bonded": "C to 1 Ni (×4); N to 1 Ni; N to 1 Si", "bonds_to_the_slab_Å": {"C1–Ni(s)": [2.06], "C4–Ni(s)": [2.15], "N9–Ni(s)": [1.92], "N15–Si(s)": [1.84], "C16–Ni(s)": [2.08], "C17–Ni(s)": [2.06]}, "own_bonds_Å": {"C1–C4": 1.4, "C4–C5": 1.51, "C4–N9": 1.43, "N9–C10": 1.32, "C10–C11": 1.5, "C10–N15": 1.35, "N15–C16": 1.45, "C16–C17": 1.4, "C16–C20": 1.51}, "bader_charge_e": -0.86, "bader_charges_e": {"C1": -0.12, "C4": 0.27, "C5": 0.02, "N9": -1.14, "C10": 1.04, "C11": 0.02, "N15": -1.4, "C16": 0.23, "C17": -0.12, "C20": 0.02}, "work_function_eV": {"clean": 4.96, "with_it": 3.93}, "d_band_centre_of_the_bonded_atoms_when_clean_eV": -1.44, "largest_move_of_a_slab_atom_Å": 0.31, "poses_and_their_eV_above_it_on_the_structures_mesh": [["C to 1 Ni (×4); N to 1 Ni; N to 1 Si", 0.0], ["C to 1 Ni (×4); N to 1 Ni; N to 1 Si", 0.22], ["C to 1 Ni (×4); N to 1 Ni (×2)", 0.6]], "structure_Å": "C1 0.00 0.00 2.05; H2 -0.63 -0.69 2.61; H3 1.06 -0.25 1.99; C4 -0.43 1.33 1.89; C5 -1.71 1.82 2.52; H6 -1.52 2.19 3.55; H7 -2.15 2.65 1.94; H8 -2.44 1.00 2.59; N9 0.46 2.31 1.36; C10 1.01 3.30 2.04; C11 0.98 3.36 3.54; H12 0.13 3.96 3.90; H13 0.90 2.35 3.96; H14 1.90 3.83 3.92; N15 1.66 4.24 1.33; C16 2.19 5.49 1.85; C17 3.57 5.63 2.01; H18 3.96 6.49 2.55; H19 4.22 4.76 1.93; C20 1.21 6.43 2.51; H21 0.26 6.47 1.95; H22 0.98 6.10 3.54; H23 1.63 7.44 2.57; Ni(s) -0.72 0.15 0.12; Ni(s) 0.56 2.24 -0.55; Si(s) 1.79 4.22 -0.51; Ni(s) 3.06 6.20 0.10"}, "run_times": ["a search for a fragment's poses with the learned potential PET-MAD (131 atoms): 1,154 s on 16 vCPUs (AMD EPYC).", "relaxations with a learned potential, and not DFT (131 atoms): 36 s on one shared H100.", "rev-vdW-DF2 relaxation of a slab, 4 runs (108 to 131 atoms): 70 to 558 s each on 16 vCPUs (AMD EPYC, Intel Xeon).", "rev-vdW-DF2 single point on a slab, with a search for lower electronic states, 3 runs (108 to 131 atoms): 65 to 739 s each on 16 vCPUs (AMD EPYC).", "r²SCAN+rVV10 single point on a slab, with a search for lower electronic states, 2 runs (108 to 131 atoms): 272 to 949 s each on 16 vCPUs (AMD EPYC, Intel Xeon).", "optB88-vdW single point on a slab, with a search for lower electronic states, 2 runs (108 to 131 atoms): 56 to 76 s each on 16 vCPUs (AMD EPYC).", "RPBE single point on a slab, with a search for lower electronic states, 2 runs (108 to 131 atoms): 38 to 70 s each on 16 vCPUs (AMD EPYC).", "rev-vdW-DF2 force constants of an adsorbate by finite differences in the DFT code, 4 runs (131 atoms): 1,036 to 3,634 s each on 16 vCPUs (AMD EPYC, Intel Xeon)."]}